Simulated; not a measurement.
{"formula": "K2DySbTe4", "space_group": "P2/m", "property": "relaxed structure and formation energy", "method": {"name": "r²SCAN+rVV10", "program": "our DFT code"}, "notes": ["A learned potential took the relaxation's first steps, and DFT finished it. No distortion of lower symmetry was looked for, except any that an order of spins or orbitals brings, so the crystal may be unstable against one.", "The values with spin–orbit coupling rest on a further run, with no atom moved. All the others leave it out. In our tests on six compounds, our DFT code and VASP differed by 0.01 eV per atom on average in the coupling's effect on the formation energy.", "The hull is built from a list of measured and predicted phases of these elements, in the same method. Most of those were relaxed by a learned potential and then loosely by DFT, which in a few left the potential's cell as it was.", "A label such as K1 counts that element's sites, in the structure's order.", "The formation energy is relative to bcc K, hcp Dy (taken without spin, though weak 5d moments would lower that metal by about 20 meV per atom in r²SCAN with 4f frozen), rhombohedral Sb and trigonal Te.", "Our list of phases has no other structure of this formula, so none was compared.", "Dy is calculated as trivalent, with its 4f electrons held in the core, so their moment and levels are left out. Its PAW file is pslibrary's, regenerated with an added f projector that was set by agreement with VASP.", "Holding 4f in the core leaves false steps in formation energy from one lanthanide to the next. The energy above the hull mostly cancels these steps. A frozen 4f shell overstates the lanthanides' contraction. In our r²SCAN tests against measured cells, insulators' volumes were typically 2% too large with Pr or Nd and 1 to 2% too small with Dy to Tm, against 0.5% too large with Y, La or Lu.", "The gap in r²SCAN+rVV10 is typically 20 to 30% too narrow, by our tests.", "With spin–orbit coupling a gap in r²SCAN+rVV10 is usually too narrow, so it needn't be nearer the real one than the gap without.", "Its values with spin–orbit coupling are our DFT code's without it, plus the changes that VASP finds in r²SCAN, since our DFT code can't add it with our PAW files that hold 4f electrons in the core."], "structure": {"cell": {"a": 7.772, "b": 4.449, "c": 8.487, "beta": 107.46}, "sites": [["K", "1a", 0, 0, 0], ["K", "1e", 0.5, 0.5, 0], ["Dy", "1f", 0, 0.5, 0.5], ["Sb", "1g", 0.5, 0, 0.5], ["Te", "2m", 0.237, 0, 0.7095], ["Te", "2n", 0.2632, 0.5, 0.2908]], "relaxed_in": "r²SCAN+rVV10", "before_relaxation": {"source": "a calculated one from the Alexandria database", "space_group": "P2/m", "cell": {"a": 7.857, "b": 4.505, "c": 8.62, "beta": 107.41}, "sites": [["K", "1a", 0, 0, 0], ["K", "1e", 0.5, 0.5, 0], ["Dy", "1f", 0, 0.5, 0.5], ["Sb", "1g", 0.5, 0, 0.5], ["Te", "2m", 0.2359, 0, 0.7063], ["Te", "2n", 0.2642, 0.5, 0.2941]]}}, "values": {"formation_energy_eV_per_atom": -1.131, "energy_above_hull_meV_per_atom": 3, "band_gap_eV": 1.5, "gap_is_direct": false, "least_direct_gap_eV": 1.54, "density_g_per_cm3": 5.18, "volume_Å3_per_atom": 34.99, "magnetic_order_without_4f_moments": "none", "formation_energy_with_spin_orbit_eV_per_atom": -1.117, "band_gap_with_spin_orbit_eV": 1.37, "least_direct_gap_with_spin_orbit_eV": 1.37, "dimensions_of_bonding": 3, "is_polar": false, "nearest_neighbours_Å": {"Dy–Te": 3.09, "Sb–Te": 3.09, "K–Te": 3.49}, "neighbours": {"K1": "6 Te at 3.49 Å [KTe₆ octahedron, angles 79 to 101°]", "K2": "6 Te at 3.49 Å [KTe₆ octahedron, angles 79 to 101°]", "Dy": "6 Te at 3.09 Å [DyTe₆ octahedron, angles 87 to 93°]", "Sb": "6 Te at 3.09 Å [SbTe₆ octahedron]", "Te1": "1 Sb at 3.09 Å, 2 Dy at 3.09 Å and 3 K at 3.49 Å", "Te2": "1 Dy at 3.09 Å, 2 Sb at 3.09 Å and 3 K at 3.49 Å"}, "lowest_mixture_of_other_formulas": [{"formula": "KDyTe2", "space_group": "R-3m", "share_of_atoms": 0.5, "formation_energy_eV_per_atom": -1.656, "structure_is_by_analogy": true}, {"formula": "KSbTe2", "space_group": "R-3m", "share_of_atoms": 0.5, "formation_energy_eV_per_atom": -0.611, "structure_is_by_analogy": true}], "energy_above_that_mixture_meV_per_atom": 3}, "notes_on_the_results": {"notes": ["Through its 6 Te, Dy shares edges with 2 Dy and 4 Sb. Through its 6 Te, Sb shares edges with 4 Dy and 2 Sb. That count leaves out K.", "No moments survive from a start with parallel spins.", "The band gap is indirect, from the zone-boundary point k = (0, 0.5, 0) to the zone-boundary point k = (0.5, 0, 0). The least direct gap lies at the zone-boundary point k = (0.5, 0, 0). Here k is in the reciprocal axes of the conventional cell.", "In VASP's r²SCAN, the gap with spin–orbit coupling is 1.38 eV, against 1.51 eV without it. Its band edges weren't searched for again with spin–orbit coupling, so its gap with that may be too wide."], "on_the_method": {"known_error": "On compounds with a large volume per atom in our tests, it missed measured formation enthalpies by 0.06 eV per atom and volumes by 1.7% on average. Its competing phases and elements may have used any of our builds. Put on one zero, their energies agreed within 0.13 meV per atom in nine of ten, but about one magnetic run in fifty ended in another state."}}, "run_times": {"relaxation_and_ground_state": ["The learned potential PET-OMat, first guess at the structure, which DFT may not use (8 atoms): 14 s on 4 vCPUs (AMD EPYC).", "Our DFT code, r²SCAN+rVV10 single point, 2 runs (8 atoms): 23 s (32 k-points, spin-polarised) and 23 s (140 k-points) on 4 vCPUs (Intel Xeon).", "Our DFT code, r²SCAN+rVV10 relaxation (8 atoms, 32 k-points, 6 steps): 32 s on 4 vCPUs (Intel Xeon).", "Our DFT code, r²SCAN+rVV10 single point with band energies (8 atoms, 32 k-points, bands at 97 k-points): 13 s on 16 vCPUs (Intel Xeon).", "Our DFT code, r²SCAN+rVV10 single point with band energies (8 atoms, 32 k-points, bands at 27 k-points): 17 s on 4 vCPUs (Intel Xeon)."]}}